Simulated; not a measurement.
{"material": "amorphous Si₉₃Zr₇ oxynitride with 20% N", "nominal_atomic_percent": {"N": 12.9, "O": 51.61, "Si": 33.0, "Zr": 2.48}, "how_its_cells_were_made": "The learned potential PET-MAD-S 1.6 cooled 6 melts of about 99 atoms (starting temperature 4200 to 4500 K) at 92 to 99 K/ps, with its pressure corrected to DFT's, to 45% of their starting temperature, and then to 300 K in a few ps. VASP, in r²SCAN+rVV10 without spin, then relaxed each glass's atoms and volume at 0 K. Springs kept the hot anions from pairing. So fast a quench leaves more disorder than a real glass has, and the composition may really crystallise or unmix.", "cell": "Number 2 of 6. One cell's values scatter about the glass's.", "atoms_in_the_cell": {"N": 14, "O": 53, "Si": 34, "Zr": 3}, "structure": {"method": "A learned potential's quench, last relaxed in r²SCAN+rVV10 by our DFT code.", "cubic_cell_side_angstrom": 11.161, "positions_angstrom": {"N": [[9.83, 6.92, 1.34], [6.13, 3.87, 10.72], [2.31, 0.65, 9.63], [10.76, 10.88, 1.0], [2.64, 8.09, 2.84], [9.07, 5.63, 5.95], [1.41, 10.75, 3.4], [8.14, 4.22, 9.11], [7.71, 6.51, 10.66], [3.47, 9.19, 9.76], [3.83, 2.56, 1.02], [7.35, 6.93, 8.0], [6.6, 4.69, 4.87], [9.08, 8.52, 10.15]], "O": [[3.87, 9.99, 4.42], [1.37, 10.84, 6.33], [2.18, 3.48, 3.22], [9.29, 2.0, 1.31], [1.76, 4.33, 0.84], [0.89, 9.46, 10.13], [10.44, 10.04, 5.5], [9.0, 8.29, 6.46], [1.82, 6.98, 8.75], [6.86, 2.05, 4.42], [4.82, 0.74, 3.05], [10.13, 2.8, 7.16], [10.08, 6.48, 8.75], [4.64, 0.11, 8.32], [7.01, 7.25, 5.28], [4.52, 2.41, 9.49], [6.25, 9.68, 3.27], [9.09, 3.23, 4.79], [8.74, 8.79, 3.84], [3.27, 2.11, 7.37], [8.57, 4.4, 0.73], [2.58, 6.94, 11.09], [8.42, 11.02, 2.62], [6.5, 2.13, 6.96], [11.08, 1.48, 4.98], [2.51, 5.86, 4.29], [5.52, 8.85, 7.96], [5.99, 10.18, 10.28], [10.6, 4.22, 1.86], [8.65, 5.33, 3.28], [4.87, 6.71, 3.96], [2.07, 3.77, 5.81], [6.15, 1.11, 0.84], [7.72, 8.69, 1.4], [0.41, 5.96, 6.88], [2.31, 10.52, 0.88], [4.5, 6.82, 9.11], [1.25, 1.74, 1.61], [3.68, 5.73, 1.92], [8.62, 0.93, 5.95], [0.14, 4.87, 4.5], [10.52, 3.36, 10.37], [4.49, 3.11, 5.15], [8.4, 11.04, 0.06], [10.79, 7.45, 4.78], [5.1, 6.37, 6.64], [2.6, 1.37, 4.93], [7.24, 1.22, 9.54], [5.66, 3.21, 2.66], [6.05, 11.08, 5.45], [10.43, 10.83, 8.17], [0.31, 8.58, 7.44], [3.67, 4.73, 10.51]], "Si": [[10.71, 6.0, 5.48], [8.08, 6.98, 6.46], [5.84, 3.28, 4.27], [1.1, 0.1, 1.71], [2.87, 5.49, 0.54], [2.63, 9.54, 3.47], [5.14, 1.85, 1.9], [9.9, 3.34, 0.7], [7.5, 4.82, 10.64], [7.02, 1.19, 5.77], [3.51, 1.23, 8.72], [8.5, 7.17, 9.29], [6.86, 0.28, 10.79], [9.53, 5.47, 1.94], [2.27, 10.33, 10.37], [9.75, 8.67, 5.05], [3.1, 7.51, 9.66], [2.26, 3.01, 1.67], [1.24, 0.51, 4.91], [8.33, 4.66, 4.71], [4.9, 9.86, 9.08], [9.76, 2.09, 5.73], [3.14, 2.57, 5.86], [1.73, 4.48, 4.4], [5.78, 6.21, 5.15], [7.77, 9.51, 2.78], [4.53, 3.41, 10.83], [0.4, 7.11, 8.04], [8.63, 7.67, 0.5], [0.04, 10.12, 6.96], [9.28, 0.39, 1.37], [5.28, 10.7, 4.06], [3.41, 6.69, 3.22], [5.6, 7.22, 7.96]], "Zr": [[10.27, 10.17, 10.09], [6.56, 2.83, 8.8], [10.02, 4.15, 8.57]]}}, "density": {"method": "The volume that VASP's r²SCAN+rVV10 gave after the learned potential's quench.", "known_error": "It was 4% from the measured density (root mean square) in 45 oxide glasses and dense films.", "g_per_cm3": 2.71}, "thermal_conductivity": {"method": "Calculated by the harmonic theory of Allen and Feldman, in r²SCAN+rVV10 without spin, by our plane-wave PAW DFT code. That relaxed the cell's atoms again at its volume, to 0.003 eV/Å, and found its force constants by perturbation theory, at 500 eV and Γ. They were interpolated to 4×4×4 wavevectors, with the long-ranged forces of the Born charges. A mode's diffusivity sums its couplings to the others by the heat flux, and we gave that sum's delta function a Gaussian's standard deviation of 1.5 meV, which is four spacings of the lower half of the modes. The modes have Bose–Einstein statistics, and the structure is frozen at every temperature. Anharmonicity, the long free paths of sound waves, any electrons' heat and a film's interfaces are left out.", "known_error": "It usually reads low, and it failed its check on films. For about 55 bulk oxide glasses at room temperature, it gave a median 0.8 of the measured value, and 0.65 to 1.1 for eight in ten. About a quarter of those were measured as diffusivities, which we multiplied by our own heat capacities. For 19 oxide and nitride films the median was 0.8 too, but that range was 0.5 to 1.6, and it predicted the changes between one laboratory's films no better than assuming none. In–Zn and In–Ga–Zn oxides read 0.45 to 0.75, and no oxide of Hf or Zr could be checked. Other temperatures are nearly unchecked, and the cold values can be much lower still, as Si₃N₄'s was at 100 K.", "at_300_k_w_per_m_k": 0.897, "along_x_y_and_z_at_300_k_w_per_m_k": [0.834, 0.915, 0.941], "by_temperature_w_per_m_k": {"100 K": 0.412, "150 K": 0.595, "200 K": 0.726, "250 K": 0.823, "300 K": 0.897, "400 K": 1.0, "500 K": 1.06, "600 K": 1.11}}, "dielectric_response": {"method": "Perturbation theory in r²SCAN+rVV10 by our DFT code, on a shifted 2×2×2 mesh, with the ions' part from the harmonic modes at Γ. One soft mode can dominate that part in a cell.", "known_error": "These weren't themselves checked against measurements. In 356 oxide cells both constants were a median 2% above those of a method in VASP, whose static constant erred by about 25% against measured oxides. That one was 1.6 to 1.8 times too high for five of nine films with much La or Zr, and only 0.4 to 0.6 of the four highest measured constants, those of Nb₂O₅, SrTa₂O₆, LaLuO₃ and a bismuth borate.", "electronic_dielectric_constant": 2.74, "static_dielectric_constant": 5.44, "mean_born_charges_e": {"N": -2.09, "O": -1.77, "Si": 3.27, "Zr": 4.02}}, "run_times": ["r²SCAN+rVV10 relaxation, perturbation theory with a field and Allen–Feldman sums in our DFT code (104 atoms): 443 s on 16 vCPUs (AMD EPYC)."]}